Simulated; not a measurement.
{"formula": "CaFe2NpO6", "space_group": "P1", "property": "effective masses", "method": {"name": "r²SCAN+U without spin–orbit coupling or phonons, as the bare bands' conductivity masses, averaged over each edge's carriers at 300 K", "program": "The DFT code and BoltzTraP2 26.3.1"}, "notes": ["A carrier's mass is the harmonic mean over directions.", "The distance to the next band is the least at one k-point, among the states within 0.1 eV of the edge.", "A density-of-states mass is that of one band with both spins which would hold as many carriers.", "The moments are held in their order, which a real crystal may have lost at 300 K. Another order, even of nearly the same energy, can halve or double a heavy mass.", "Values are capped at 50 mₑ. A heavier mass is only rough, and the interpolation's noise can make it far too light.", "These masses can depend strongly on the U, and with the same U two codes differed by a quarter in one of our tests. Real carriers in such a crystal may hop as small polarons, which are left out.", "In reality an actinide's 5f bands are much changed by spin–orbit coupling and by correlation, which are left out, so the figures for any edge that is made of them are only a rough guide.", "Coordinates of k are in the reciprocal axes of the conventional cell.", "The remaining notes are on the crystal's structure and ground state.", "A partly filled 5f shell has several states in r²SCAN, and a calculation can end in one that is up to 0.1 eV per atom above the lowest, with another gap and another ranking of the magnetic orders.", "The ground state's moments on neptunium are the spins alone, without the orbital moments that spin–orbit coupling brings. The real moments on neptunium, and their order, may be quite different, or they may vanish.", "r²SCAN puts the filled 5f levels of neptunium too high and the empty ones too low, so the real gap may be much wider than r²SCAN's, as it was by 1.5 to 2 eV in our tests of three dioxides.", "With spin–orbit coupling a gap in r²SCAN+U is usually too narrow, so it needn't be nearer the real one than the gap without.", "r²SCAN+U can choose the wrong magnetic order, or give one to a crystal that really has none."], "caution": "Some of these results are doubtful; see the notes after them.", "values": {"electron_mass_mₑ": 25, "electron_masses_by_direction_mₑ": {"at 14° from a": 17, "at 14° from the normal to the ac plane": 22, "at 18° from the normal to the ab plane": "over 50"}, "electron_density_of_states_mass_mₑ": 12, "effective_density_of_conduction_states_at_300_K_per_cm3": 1.1e+21, "conduction_bottom_at": "zone-boundary point k = (0, 0, 0.5)", "distance_to_the_next_conduction_band_of_its_spin_eV": 0.01, "distance_to_the_conduction_bottom_of_the_other_spin_eV": 0.18, "hole_mass_mₑ": 9.9, "hole_masses_by_direction_mₑ": {"at 19° from the normal to the ac plane": 6.8, "at 20° from [101]": 11, "at 11° from [10−1]": 15}, "hole_density_of_states_mass_mₑ": 9.9, "effective_density_of_valence_states_at_300_K_per_cm3": 7.8e+20, "valence_top_at": "near k = (0.37, −0.12, 0.29)", "distance_to_the_next_valence_band_of_its_spin_eV": 0.88, "distance_to_the_valence_top_of_the_other_spin_eV": 0.03}, "structure": {"cell": {"a": 5.417, "b": 5.483, "c": 5.755, "alpha": 90.43, "beta": 116.47, "gamma": 119.48}, "sites": [["Ca", "1a", 0, 0, 0], ["Fe", "1a", 0.566, 0.2748, 0.8499], ["Fe", "1a", 0.5983, 0.8191, 0.3834], ["Np", "1a", 0.982, 0.49, 0.4662], ["O", "1a", 0.0979, 0.2116, 0.6646], ["O", "1a", 0.1175, 0.436, 0.2041], ["O", "1a", 0.4665, 0.8843, 0.661], ["O", "1a", 0.5231, 0.105, 0.1716], ["O", "1a", 0.7792, 0.6883, 0.2105], ["O", "1a", 0.7935, 0.5562, 0.6858]], "relaxed_in": "r²SCAN+U (U = 2.5 eV on Fe)", "starting_structure": "a calculated one from the Alexandria database"}, "ground_state": {"method": "r²SCAN+U", "program": "dft", "energy_above_hull_meV_per_atom": 118, "magnetic_order": "ferrimagnetic"}, "notes_on_the_results": {"notes": ["Electrons, whose edge lies at the zone-boundary point k = (0, 0, 0.5): 17.0 mₑ at 14° from a, 21.6 at 14° from the normal to the ac plane and 60 at 18° from the normal to the ab plane, with a harmonic mean of 24.6. Their density-of-states mass, that of one band with both spins which would hold as many carriers as all their valleys do, is 12.5 mₑ. At the edge's own wavevector, the next band of its spin lies 0.14 eV higher. Among the states within 0.1 eV of the edge, that vertical distance falls to about 0.01 eV. The other spin's edge lies about 0.18 eV higher.", "HSE06 puts the conduction bottom at zone-boundary point k = (0, 0.5, −0.5), so the electrons' masses may differ from these.", "HSE06 puts the valence top at zone-boundary point k = (0, 0.5, −0.5), so the holes' masses may differ from these."], "on_the_method": {"known_error": "We have no test on magnets or on bands as narrow as its electrons' and holes', whose masses depend strongly on the functional and the U, and whose real carriers often hop as small polarons."}}, "run_times": {"this_property": ["r²SCAN+U single point with band energies, 5 runs (10 atoms, 7×7×7 k-mesh, spin-polarised): from 58 s (bands at 1 k-point) to 1.9 min (bands at 320 k-points) on 16 vCPUs, summing to 6.4 min.", "BoltzTraP2, band interpolation and Boltzmann transport (10 atoms, 9 bands, 498 irreducible k-points): 11 s on 4 vCPUs (AMD EPYC).", "Together these used 1.7 vCPU-hours."]}}